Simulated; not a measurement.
{"formula": "ScCo4Sn4Ge2", "space_group": "I-42m", "property": "Mössbauer parameters", "of": {"nucleus": "119Sn"}, "method": {"name": "r²SCAN", "program": "dft", "known_error": "In our tests its isomer shifts missed 27 measured ones by 0.12 mm/s on average, and its splittings were typically a quarter off, and too large for tin(II)."}, "notes": ["The parameters are for atoms at rest. Velocities are for the γ ray of 23.87 keV. The splitting has the sign of eQVzz, for the excited level's tabulated quadrupole moment Q of −132 mb (Stone, IAEA, INDC(NDS)-0833, 2021).", "The hyperfine field rests on the calculated magnetic order, leaves out its orbital and dipolar parts, and isn't given as a value. At Sb in Pd₂MnSb it was 15% too large (Phys. Rev. C 13, OSTI 7362589).", "The isomer shift is against CaSnO₃ or SnO₂, from the density at the nucleus by a straight line that is fitted to the measured shifts of 27 sites. How well it ranks similar crystals hasn't been tested.", "Spin–orbit coupling is left out, which can move the gradients at and beside Sn. In our tests it moved some heavy elements' by next to nothing, and Bi's in Bi₂Se₃ by over half.", "The gradients are those of the magnetic state, whose order, uneven filling of the orbitals or slight distortion can give a site a gradient or an asymmetry that the structure's symmetry forbids.", "The remaining notes are on the crystal's structure and ground state.", "r²SCAN puts the magnetic metals Cr, Fe and Co too low in energy beside many of their compounds, so one that has been made can seem unstable, most of all where that element is among its competing phases. r²SCAN puts grey tin, the reference for Sn, about 0.1 eV per atom too far below white tin, the metal (against the real difference in Mehl et al., arXiv:2010.07168). So a metal's formation energy can be about 0.1 eV too high for each Sn atom, as our fit to measured intermetallics also finds, with a wide scatter. That changes its energy above the hull only where elemental Sn is a competing phase."], "caution": "The crystal's structure or ground state is in some doubt; see the notes after the results.", "values": {"sites": {"Sn": {"isomer_shift_mm_per_s": 1.9, "quadrupole_splitting_mm_per_s": 2.0, "Vzz_1e21_V_per_m2": -23.9, "asymmetry": 0.26, "Vzz_axis": "towards a neighbouring Co", "contact_hyperfine_field_T": null}}}, "structure": {"cell": {"a": 6.277, "c": 9.439}, "sites": [["Sc", "2a", 0, 0, 0], ["Co", "8i", 0.1846, 0.1846, 0.4338], ["Sn", "8i", 0.1723, 0.1723, 0.7094], ["Ge", "4c", 0, 0.5, 0]], "relaxed_in": "r²SCAN", "starting_structure": "a calculated one from the Open Quantum Materials Database"}, "ground_state": {"method": "r²SCAN", "program": "dft", "energy_above_hull_meV_per_atom": 84, "magnetic_order": "ferromagnetic"}, "notes_on_the_results": {"notes": ["At Sn the calculation gives a contact hyperfine field of −3.0 T, counted as positive along the crystal's net spin moment.", "By Löwdin's projections, Sn's valence shell holds 1.44 s and 2.72 p electrons, of which the p orbital along the axis of Vzz holds 1.06 electrons, and the two across it 0.83 each on average. These counts move charge from anions to cations, so they compare only between sites with like neighbours, and to about 0.03 electron. In our tests such counts followed large changes of a gradient, but not always those of about 10%. In a few test crystals an s electron was worth about +3.6 mm/s of shift, and a p electron −0.4.", "The remaining notes are on the crystal's structure and ground state.", "DFT often gives a metal weak moments that the real one lacks, so this one's may not be real."]}, "run_times": {"this_property": ["r²SCAN single point with electric field gradients, 2 runs (11 atoms, spin-polarised): 46 s (8×8×8 k-mesh) and 77 s (10×10×10 k-mesh) on 16 vCPUs (AMD EPYC).", "r²SCAN single point (11 atoms, 8×8×8 k-mesh, spin-polarised): 53 s on 16 vCPUs (AMD EPYC).", "Together these used 47 vCPU-minutes."]}}